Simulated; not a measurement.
{"formula": "La2Pd4Al3Ge", "space_group": "P-4m2", "property": "Bader charges", "method": {"name": "r²SCAN, with Bader's analysis of the density", "program": "our DFT code", "known_error": "In our tests on over 100 crystals, our DFT code's and VASP's mean charges of an element differed by 0.01 e in the median, and by about 0.3 e at most, in perchlorates, where our DFT code's match a calculation with all the electrons."}, "notes": ["Sites are numbered by element in the order of the structure's list, and are given only where an element's atoms differ by 0.05 e or more.", "A Bader charge is not an oxidation state: in a salt it's usually smaller, and in an alloy it also counts how the atoms share the space.", "Our own script averages the atoms' charges, and gives any maximum of the density on a bond between two like atoms of a non-metal or metalloid to those atoms.", "Electrons between the atoms, as in an electride, count as an atom's unless the density has a maximum there."], "values": {"mean_charges_e": {"La": 1.58, "Pd": -1.8, "Al": 1.42, "Ge": -0.22}, "charges_of_unlike_sites_e": {"Pd1": -1.71, "Pd2": -1.71, "Pd3": -1.89, "Al1": 1.36, "Al2": 1.45}, "mean_basin_volumes_Å3": {"La": 21.9, "Pd": 26.1, "Al": 9.9, "Ge": 18.6}}, "structure": {"cell": {"a": 4.417, "c": 10.071}, "sites": [["La", "2g", 0, 0.5, 0.2534], ["Pd", "1a", 0, 0, 0], ["Pd", "1b", 0.5, 0.5, 0], ["Pd", "2g", 0, 0.5, 0.6284], ["Al", "1c", 0.5, 0.5, 0.5], ["Al", "2g", 0, 0.5, 0.8794], ["Ge", "1d", 0, 0, 0.5]], "relaxed_in": "r²SCAN", "starting_structure": "a calculated one from the Alexandria database"}, "ground_state": {"method": "r²SCAN", "program": "our DFT code", "energy_above_hull_meV_per_atom": 52, "magnetic_order": "none"}, "run_times": {"this_property": ["Our DFT code, r²SCAN single point with Bader charges (10 atoms, 432 k-points): 43 s on 4 vCPUs (AMD EPYC)."]}}